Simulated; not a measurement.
{"formula": "AgNi(O2)2", "space_group": "P-1", "property": "relaxed structure and formation energy", "method": {"name": "r²SCAN+U (U = 2.4 eV on Ni)", "program": "dft", "known_error": "On oxides and halides with a U in our tests, it missed measured formation enthalpies by 0.03 eV per atom and volumes by 1% on average. Its competing phases and elements may have used any of our builds. Put on one zero, their energies agreed within 0.13 meV per atom in nine of ten, but about one magnetic run in fifty ended in another state."}, "notes": ["A learned potential took the relaxation's first steps, and DFT finished it. No distortion of lower symmetry was looked for, except any that an order of spins or orbitals brings, so the crystal may be unstable against one.", "The hull is built from a list of measured and predicted phases of these elements, in the same method. Most of those were relaxed by a learned potential and then loosely by DFT, which in a few left the potential's cell as it was.", "The energies of the metals with a U, and of O₂, F₂ and Cl₂, each have a shift that is fitted to measured formation enthalpies.", "The states at the Fermi level are averaged over about 0.1 eV.", "A label such as O1 counts that element's sites, in the structure's order.", "The formation energy is relative to fcc Ag, Ni's fitted energy and O₂'s fitted energy.", "Our list of phases has no other structure of this formula, so none was compared.", "r²SCAN+U can choose the wrong magnetic order, or give one to a crystal that really has none."], "caution": "Some of these results are doubtful; see the notes after them.", "values": {"formation_energy_eV_per_atom": -0.349, "energy_above_hull_meV_per_atom": 158, "band_gap_eV": 0.0, "states_at_fermi_level_per_eV_per_atom": 0.28, "unenhanced_sommerfeld_coefficient_mJ_per_K2_per_mol_of_atoms": 0.67, "density_g_per_cm3": 5.94, "volume_Å3_per_atom": 10.74, "magnetic_order": "antiferromagnetic", "kind_of_order_is_decided_in_this_method": true, "net_moment_μB_per_formula_unit": 0.0, "dimensions_of_bonding": 3, "is_polar": false, "nearest_neighbours_Å": {"O–O": 1.43, "Ni–O": 2.02, "Ag–O": 2.17}, "neighbours": {"Ag": "6 O (4 at 2.17 to 2.21 and 2 at 2.55 to 2.57 Å) [4 more O at 2.92 to 2.97 Å]", "Ni": "6 O at 2.02 to 2.12 Å [NiO₆ octahedron, angles 74 to 103°]", "O1": "1 O at 1.43 Å, 1 Ni at 2.02 Å and 2 Ag at 2.17 and 2.55 Å", "O2": "1 O at 1.43 Å, 2 Ni at 2.09 and 2.12 Å and 1 Ag at 2.21 Å", "O3": "1 O at 1.43 Å, 2 Ni at 2.07 and 2.10 Å and 1 Ag at 2.21 Å", "O4": "1 O at 1.43 Å, 1 Ni at 2.04 Å and 2 Ag at 2.18 and 2.57 Å"}, "shortest_distances_of_other_pairs_Å": {"Ni–Ni": 3.25, "Ag–Ag": 3.29, "Ag–Ni": 3.32}, "lowest_mixture_of_other_formulas": [{"formula": "AgNiO2", "space_group": "P6_3/mmc", "share_of_atoms": 0.667, "formation_energy_eV_per_atom": -0.76, "structure_is_from": "the Materials Project"}, {"formula": "O2", "share_of_atoms": 0.333}], "energy_above_that_mixture_meV_per_atom": 158}, "structure": {"cell": {"a": 4.973, "b": 4.996, "c": 5.866, "alpha": 74.03, "beta": 67.68, "gamma": 89.39}, "sites": [["Ag", "2i", 0.0975, 0.3727, 0.2441], ["Ni", "2i", 0.4054, 0.1205, 0.7474], ["O", "2i", 0.0221, 0.2178, 0.7178], ["O", "2i", 0.2326, 0.9809, 0.1492], ["O", "2i", 0.3702, 0.7521, 0.6484], ["O", "2i", 0.4709, 0.5102, 0.7756]], "relaxed_in": "r²SCAN+U (U = 2.4 eV on Ni)", "before_relaxation": {"source": "a calculated one from the Alexandria database", "space_group": "P-1", "cell": {"a": 5.046, "b": 5.074, "c": 5.958, "alpha": 74.26, "beta": 67.59, "gamma": 89.49}, "sites": [["Ag", "2i", 0.1024, 0.3725, 0.2456], ["Ni", "2i", 0.4029, 0.1218, 0.7477], ["O", "2i", 0.0186, 0.2178, 0.7169], ["O", "2i", 0.2335, 0.9822, 0.1489], ["O", "2i", 0.3654, 0.7523, 0.647], ["O", "2i", 0.4625, 0.5136, 0.7794]]}}, "notes_on_the_results": {"notes": ["Through its 6 O, Ag shares edges with 2 Ag and 1 Ni, and corners with 6 Ni. Through its 6 O, Ni shares edges with 1 Ag and 2 Ni, and corners with 6 Ag.", "Occupations of the d shells' natural orbitals, out of 1 for each spin, with U = 2.4 eV on Ni: Ni, majority 1.00, 0.99 × 3, 0.98 and minority 0.99 × 2, 0.98, 0.18, 0.17.", "The electrons with a U may settle in several states, and this is the lowest that a search found in this cell.", "Its electrons could fill whole bands, but these overlap the next by at least 1.29 eV.", "The crystal comes out as a metal with its U, which suits insulators: a U favours moments, and an order of charges or orbitals that would open a gap can be missed."]}, "run_times": {"relaxation_and_ground_state": ["The learned potential PET-OMat, first guess at the structure, which DFT may not use (12 atoms): 13 s on 4 vCPUs (AMD EPYC).", "r²SCAN+U single point, 4 runs (12 atoms, spin-polarised): from 15 s (45 k-points, light settings) to 27 s (80 k-points) on 4 vCPUs (AMD EPYC), summing to 80 s.", "r²SCAN+U single point, 44 runs: from 7 s (12 atoms, 240 k-points, spin-polarised, light settings) to 86 s (12 atoms, 768 k-points, spin-polarised) on 16 vCPUs (AMD EPYC), summing to 19 min.", "r²SCAN+U search for the lowest filling of the orbitals, 2 runs (12 atoms, 3×3×3 k-mesh, spin-polarised, light settings): 26 to 46 s each on 4 vCPUs (AMD EPYC).", "r²SCAN+U relaxation, 4 runs (spin-polarised): from 40 s (12 atoms, 336 k-points, 6 steps) to 2.2 min (12 atoms, 768 k-points, 5 steps) on 16 vCPUs (AMD EPYC), summing to 5.0 min.", "r²SCAN+U single point with band energies (12 atoms, 768 k-points, bands at 894 k-points, spin-polarised): 1.7 min on 16 vCPUs (AMD EPYC).", "Together these used 7.1 vCPU-hours."]}}